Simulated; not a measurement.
{"formula": "CuAs2F8", "space_group": "C2/m", "property": "effective masses", "method": {"name": "r²SCAN+rVV10 without spin–orbit coupling or phonons, as the bare bands' conductivity masses, averaged over each edge's carriers at 300 K", "program": "The DFT code and BoltzTraP2 26.3.1"}, "notes": ["A carrier's mass is the harmonic mean over directions.", "The distance to the next band is the least at one k-point, among the states within 0.1 eV of the edge.", "The moments are held in their order, which a real crystal may have lost at 300 K. Another order, even of nearly the same energy, can halve or double a heavy mass.", "Values are capped at 50 mₑ. A heavier mass is only rough, and the interpolation's noise can make it far too light.", "The remaining notes are on the crystal's structure and ground state.", "Without a U, the gap in r²SCAN+rVV10 of a compound with moments on an open d shell can be several times too narrow.", "r²SCAN+rVV10 can choose the wrong magnetic order, or give one to a crystal that really has none."], "caution": "Some of these results are doubtful; see the notes after them.", "structure": {"cell": {"a": 9.407, "b": 7.562, "c": 4.753, "beta": 101.52}, "sites": [["Cu", "2a", 0, 0, 0], ["As", "4i", 0.2858, 0, 0.4839], ["F", "4i", 0.1149, 0, 0.7393], ["F", "4i", 0.393, 0, 0.218], ["F", "8j", 0.1668, 0.1618, 0.2824]], "relaxed_in": "r²SCAN+rVV10", "starting_structure": "a calculated one from the Alexandria database"}, "values": {"electron_mass_mₑ": "over 50", "electron_masses_by_direction_mₑ": {"at 12° from the normal to the ab plane": "over 50", "along b": "over 50", "at 12° from a": "over 50"}, "electron_density_of_states_mass_mₑ": 24, "effective_density_of_conduction_states_at_300_K_per_cm3": 3e+21, "distance_to_the_next_conduction_band_of_its_spin_eV": 2.99, "hole_mass_mₑ": 9.0, "hole_masses_by_direction_mₑ": {"at 22° from [101]": 4.0, "along b": 12, "at 15° from [10−1]": "over 50"}, "hole_density_of_states_mass_mₑ": 11, "effective_density_of_valence_states_at_300_K_per_cm3": 9.2e+20, "distance_to_the_next_valence_band_of_its_spin_eV": 0.14}, "ground_state": {"method": "r²SCAN+rVV10", "program": "dft", "energy_above_hull_meV_per_atom": 120, "magnetic_order": "antiferromagnetic"}, "notes_on_the_results": {"notes": ["Electrons: 51 mₑ at 12° from the normal to the ab plane, 120 along b and 190 at 12° from a, with a harmonic mean of 90. Their density-of-states mass, with all bands and valleys, is 24.3 mₑ. At the edge's own wavevector, the next band of its spin lies 3.38 eV higher. Among the states within 0.1 eV of the edge, that vertical distance falls to about 2.99 eV.", "Holes: 3.98 mₑ at 22° from [101], 12.4 along b and 350 at 15° from [10−1], with a harmonic mean of 8.96. Their density-of-states mass, with all bands and valleys, is 11.1 mₑ. At the edge's own wavevector, the next band of its spin lies 0.21 eV lower. Among the states within 0.1 eV of the edge, that vertical distance falls to about 0.14 eV.", "The gap of these bands, 1.94 eV, is well under HSE06's, 4.33, but HSE06 can overstate the gaps of such compounds, so either may be the nearer.", "The magnetic cell is twice as large as the crystal's primitive cell. That folds the bands, so the next band can be the same one, brought from another wavevector."], "on_the_method": {"known_error": "We have no test on magnets or on bands as narrow as its electrons' and holes', whose masses depend strongly on the functional, and whose real carriers often hop as small polarons."}}, "run_times": {"this_property": ["r²SCAN+rVV10 single point with band energies, 5 runs (22 atoms, 120 k-points, spin-polarised): from 16 s (bands at 2 k-points) to 82 s (bands at 320 k-points) on 16 vCPUs (AMD EPYC), summing to 4.3 min.", "BoltzTraP2, band interpolation and Boltzmann transport (22 atoms, 12 bands, 290 irreducible k-points): 5 s on 4 vCPUs (AMD EPYC).", "Together these used 69 vCPU-minutes."]}}